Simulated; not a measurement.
{"formula": "CdS", "space_group": "P6_3mc", "property": "the band gap in the modified Becke–Johnson potential, a semilocal stand-in for a hybrid", "method": {"name": "the mBJ potential, starting from the crystal as relaxed in r²SCAN+rVV10", "program": "VASP 6.6.1", "run_in": "mBJ", "in_general": "Tran and Blaha's potential (2009) is made for gaps. It is self-consistent on the ground state's structure and magnetic order, without spin–orbit coupling. In our tests against measured gaps, it erred by 0.2 eV without bias for 29 common s–p semiconductors, where r²SCAN was 0.55 too low. mBJ averaged 0.7 too low for wide-gap insulators, 0.4 for empty d shells and 1.3 for copper(I). Open d shells can be far off. VASP gives the potential and its levels, and our own scripts find the band edges.", "caveats": ["The authors of mBJ fitted its two parameters to the measured band gaps of 23 solids, and this crystal may have been among them."]}, "structure": {"cell": {"a": 4.146, "c": 6.731}, "sites": [["Cd", "2b", "1/3", "2/3", 0], ["S", "2b", "1/3", "2/3", 0.3773]], "relaxed_in": "r²SCAN+rVV10", "starting_structure": "a measured one from the Crystallography Open Database"}, "values": {"band_gap_in_mBJ_in_eV": 2.67, "excess_of_the_least_direct_gap_over_the_band_gap_in_mBJ_in_eV": 0}, "notes_on_the_results": {"notes": ["Band gap in mBJ, by VASP, on the structure that r²SCAN+rVV10 gave: 2.67 eV, direct, at Γ.", "The potential's strength c, which follows from the cell's mean of |∇ρ|/ρ, is 1.29. Becke and Johnson's own potential has c = 1.", "Band gap in r²SCAN+rVV10 itself, by our DFT code in the ground state: 1.61 eV, direct, at Γ."]}, "run_times": {"this_calculation": ["VASP, mBJ ground state and band-edge search (4 atoms, 144 k-points): 58 s on 16 vCPUs (AMD EPYC)."]}}